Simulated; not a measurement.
{"formula": "Sc2Ir5GeB2", "space_group": "P4/mbm", "property": "relaxed structure and formation energy", "method": {"name": "r²SCAN", "program": "our DFT code", "known_error": "On alloys and other crystals with few anions or none in our tests, it missed measured formation enthalpies by 0.05 eV per atom and volumes by 1.5% on average. Its competing phases and elements may have used any of our builds. Put on one zero, their energies agreed within 0.13 meV per atom in nine of ten, but about one magnetic run in fifty ended in another state."}, "notes": ["A learned potential took the relaxation's first steps, and DFT finished it. No distortion of lower symmetry was looked for, except any that an order of spins or orbitals brings, so the crystal may be unstable against one.", "The values with spin–orbit coupling rest on a further run, with no atom moved. All the others leave it out. In our tests on six compounds, our DFT code and VASP differed by 0.01 eV per atom on average in the coupling's effect on the formation energy.", "The hull is built from a list of measured and predicted phases of these elements, in the same method. Most of those were relaxed by a learned potential and then loosely by DFT, which in a few left the potential's cell as it was.", "In our tests the cohesive energies of 22 transition metals missed by 0.4 eV per atom on average, and a compound carries its elements' errors in proportion.", "The states at the Fermi level are averaged over about 0.1 eV.", "A label such as Ir1 counts that element's sites, in the structure's order.", "Our list of phases has no other structure of this formula, so none was compared.", "The relaxed crystal is itself among the listed phases, one from the Materials Project."], "values": {"formation_energy_eV_per_atom": -0.845, "energy_above_hull_meV_per_atom": 0, "cohesive_energy_eV_per_atom": 6.84, "band_gap_eV": 0.0, "states_at_fermi_level_per_eV_per_atom": 0.24, "unenhanced_sommerfeld_coefficient_mJ_per_K2_per_mol_of_atoms": 0.57, "density_g_per_cm3": 14.2, "volume_Å3_per_atom": 13.4, "magnetic_order": "none", "formation_energy_with_spin_orbit_eV_per_atom": -0.82, "band_gap_with_spin_orbit_eV": 0.0, "states_at_fermi_level_with_spin_orbit_per_eV_per_atom": 0.24, "dimensions_of_bonding": 3, "is_polar": false, "nearest_neighbours_Å": {"Ir–B": 2.22, "Ir–Ge": 2.62, "Sc–B": 2.62}, "neighbours": {"Sc": "3 B (1 at 2.62 and 2 at 2.80 Å), 10 Ir (2 at 2.78, 4 at 2.84 and 4 at 2.94 Å) and 2 Sc at 3.15 Å", "Ir1": "4 B at 2.25 Å, 4 Ir at 2.71 Å and 4 Sc at 2.78 Å", "Ir2": "2 B at 2.22 Å (90° apart), 2 Ge at 2.62 Å, 4 Ir (1 at 2.71, 1 at 2.78 and 2 at 2.96 Å) and 4 Sc (2 at 2.84 and 2 at 2.94 Å)", "Ge": "8 Ir at 2.62 Å [cube]", "B": "6 Ir (4 at 2.22 and 2 at 2.25 Å) and 3 Sc (1 at 2.62 and 2 at 2.80 Å)"}, "shortest_distances_of_other_pairs_Å": {"Ge–Ge": 3.15, "Sc–Ge": 3.41}, "lowest_mixture_of_other_formulas": [{"formula": "Sc2Ir5B3", "space_group": "P4/mbm", "share_of_atoms": 0.62, "formation_energy_eV_per_atom": -0.839, "structure_is_from": "our own calculations"}, {"formula": "Sc4Ir7Ge6", "space_group": "Im-3m", "share_of_atoms": 0.205, "formation_energy_eV_per_atom": -0.927, "structure_is_from": "the Materials Project"}, {"formula": "Sc2Ir6B", "space_group": "Fm-3m", "share_of_atoms": 0.125, "formation_energy_eV_per_atom": -0.825, "structure_is_from": "OQMD"}, {"formula": "Ir4Ge5", "space_group": "P-4c2", "share_of_atoms": 0.05, "formation_energy_eV_per_atom": -0.355, "structure_is_from": "the Materials Project"}], "energy_above_that_mixture_meV_per_atom": -14}, "structure": {"cell": {"a": 9.23, "c": 3.145}, "sites": [["Sc", "4g", 0.1753, 0.6753, 0], ["Ir", "2c", 0, 0.5, 0.5], ["Ir", "8j", 0.0711, 0.2156, 0.5], ["Ge", "2a", 0, 0, 0], ["B", "4g", 0.3763, 0.8763, 0]], "relaxed_in": "r²SCAN", "before_relaxation": {"source": "a calculated one from the Materials Project", "space_group": "P4/mbm", "cell": {"a": 9.281, "c": 3.17}, "sites": [["Sc", "4g", 0.1749, 0.6749, 0], ["Ir", "2c", 0, 0.5, 0.5], ["Ir", "8j", 0.0719, 0.2153, 0.5], ["Ge", "2a", 0, 0, 0], ["B", "4g", 0.3754, 0.8754, 0]]}}, "notes_on_the_results": {"notes": ["The formation energy is relative to hcp Sc (ferromagnetic in r²SCAN, unlike the real metal; the moments lower that metal by about 40 meV per Sc atom), fcc Ir, diamond Ge and α-rhombohedral B.", "No lower state came from starting with parallel spins.", "Its electrons could fill whole bands, but these overlap the next by at least 1.52 eV."]}, "run_times": {"relaxation_and_ground_state": ["The learned potential PET-MAD, first guess at the structure, which DFT may not use (20 atoms): 13 s on 4 vCPUs (AMD EPYC).", "Our DFT code, r²SCAN single point, 5 runs (20 atoms): from 13 s (112 k-points, light settings) to 80 s (324 k-points) on 4 vCPUs, summing to 3.5 min.", "Our DFT code, r²SCAN relaxation (20 atoms, 144 k-points, 6 steps): 68 s on 4 vCPUs (Intel Xeon Platinum 8375C).", "Our DFT code, r²SCAN single point with band energies (20 atoms, 162 k-points, bands at 114 k-points): 81 s on 4 vCPUs (Intel Xeon Platinum 8259CL).", "Our DFT code, r²SCAN single point with density of states (20 atoms, 108 k-points, 864-point k-mesh for the density of states): 60 s on 4 vCPUs (Intel Xeon Platinum 8259CL).", "Our DFT code, r²SCAN+SOC single point with density of states (20 atoms, 108 k-points, 864-point k-mesh for the density of states): 5 s on one H100 GPU.", "Together these used 29 vCPU-minutes and 5 s of an H100."]}}